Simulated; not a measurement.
{"material": "amorphous SiO₂/largely crystalline HfO₂ with an oxide layer of 75% Zr and 25% Mg", "family": "dipole layers between amorphous silica and largely crystalline hafnia", "design": {"dopant": "Mg", "codopant": "Zr", "share": 75}, "added_cations_1e14_per_cm2": {"Mg": 1.81, "Zr": 5.44}, "method": "Learned potentials made this structure. NEP89 quenched the two films, and PET-MAD relaxed them, and then, with every mass set to 25 u, melted the middle of the stack at 5000 K, held it at 3200 K for 4.5 ps, cooled it to 1400 K in 9 ps and then to 100 K, and relaxed it. r²SCAN at 500 eV (PAW, Γ point, dipole correction) then relaxed it for up to 12 steps, towards 0.12 eV/Å. Atoms tagged 0 stayed where the potentials put them, and those tagged 2 moved as one body. The undoped stacks' and crystalline oxides' values were calculated beforehand in the DFT code, with the same PAW files. A threshold shift is the vacuum step of a blank, which is the same stack with a layer of HfO₂, less this stack's.", "check_against_measurements": "This method missed its check: for six elements, differences between mean shifts were 0.32 V off, where 0.25 was allowed and predicting no change gives 0.44. That supports a large change's direction, and not its size. The other quantities are unchecked. No measured shift was compared for Zr.", "limits": "There is no silicon channel, gate metal or fixed charge, and the layer was put at the interface by hand. The potentials have no explicit long-range electrostatics. PET-MAD's energies favour large dipoles more than r²SCAN's do, so it probably exaggerates differences between layers. The slab's free faces can set its gap. The melt's height is fixed by an assumed volume for each oxide, which the added thickness mostly repeats.", "note": "This is one small glass. Its step scatters from glass to glass by 0.6 to 1.2 V, depending on the layer, so only the mean of many is a prediction. A state's shares are as the DFT code divides it among the atoms, and another division would give other shares.", "zero_of_the_shifts": "The blank only adds HfO₂ to HfO₂, which should shift nothing, yet its vacuum step lies 0.26 ± 0.05 V from that of the stack with no layer, for an unknown cause. So the zero of these shifts is unsure by about that much, and those from the blank were mostly more negative than the measured ones. This layer's mean shift is negative from the blank and positive from the stack with no layer, so the calculation doesn't show which way it moves a threshold.", "threshold_shift_of_all_cells_V": {"mean": -0.092, "standard_error": 0.061, "cells": 128, "mean_from_the_stack_with_no_layer": 0.173}, "r2SCAN": {"vacuum_step_hafnia_less_silica_eV": -1.071, "slab_gap_eV": 4.361, "highest_filled_state_shares": {"O": 0.94, "Si": 0.0, "Hf": 0.02, "Zr": 0.04, "Mg": 0.0}, "lowest_empty_state_shares": {"O": 0.39, "Si": 0.0, "Hf": 0.52, "Zr": 0.09, "Mg": 0.0}, "threshold_shift_V": -0.853, "largest_force_left_eV_per_angstrom": 0.116, "dopants": {"Mg": {"effective_coordination_number": 4.22, "oxygen_bond_angstrom": 2.054, "share_of_its_oxygens_on_Si": 0.75, "share_of_its_oxygens_on_Hf": 0.25}, "Zr": {"effective_coordination_number": 5.55, "oxygen_bond_angstrom": 2.095, "share_of_its_oxygens_on_Si": 0.27, "share_of_its_oxygens_on_Hf": 0.62}}, "Si_O_Si_bridges": 44, "oxygens_on_one_Si": 8, "O_O_bonds": 0}, "structure_from_the_learned_potentials": {"cell_angstrom": [10.5, 10.5, 29.0], "elements": "O O O O O Si O Si O O O O Si O Si O Si O Si O O O O Si O Si Si Si O Si O O O Si O Si Si O Si Si O O Si O O Si O Si O O O O O O O Si Si O O O O Si O O O O O O Si O O Si O O O O Hf O Hf Hf Hf Hf O O O O O O O Hf O O O O O O Hf O Hf Hf O O O O O O Hf O O O O Hf O Hf O O O Hf O Hf O O O O Hf O O O O O Hf Hf Hf O O Hf Hf O O Hf O Hf Hf Hf O O Zr O O O Mg Zr O O O O O O Mg Zr O O Zr Zr O Zr", "tags": "1110100010101001100111111110100100011111110100100011001110100000010000101121112222212122212111212212111121221121212122222211221222121111121121121111111111111111111111", "positions_angstrom": [[4.974, 10.079, 10.716], [2.762, 7.828, 10.185], [5.471, 3.828, 11.848], [7.817, 4.798, 8.188], [0.466, 2.904, 12.977], [1.522, 1.25, 6.438], [5.402, 3.393, 7.931], [4.64, 0.647, 6.569], [8.681, 7.214, 12.023], [2.52, 8.545, 5.617], [4.026, 4.628, 9.965], [1.077, 5.396, 6.918], [4.286, 0.549, 9.624], [9.558, 6.74, 8.149], [8.636, 4.002, 7.032], [9.34, 1.013, 9.33], [1.959, 7.482, 11.548], [3.071, 0.876, 6.323], [10.462, 2.067, 8.791], [6.356, 8.226, 11.71], [4.195, 8.575, 13.043], [7.515, 6.863, 9.725], [8.275, 0.407, 13.991], [9.87, 6.101, 11.653], [7.734, 1.058, 11.434], [0.978, 10.314, 12.558], [5.263, 9.347, 12.149], [1.106, 8.886, 6.335], [10.183, 5.607, 13.152], [4.436, 5.568, 5.936], [0.708, 10.421, 5.875], [0.666, 2.641, 10.198], [4.964, 9.688, 5.935], [10.241, 6.297, 6.73], [1.336, 2.779, 5.832], [7.68, 7.944, 10.898], [4.111, 3.452, 11.07], [8.366, 9.261, 10.28], [7.185, 0.988, 12.968], [8.899, 0.233, 10.669], [2.542, 6.448, 12.642], [9.305, 5.152, 10.444], [2.011, 4.146, 6.464], [9.736, 7.896, 15.559], [1.316, 8.785, 7.961], [4.153, 4.334, 8.416], [5.882, 0.05, 13.066], [5.995, 3.208, 6.407], [0.04, 7.7, 5.952], [4.352, 5.691, 7.557], [4.903, 6.67, 15.773], [1.518, 8.838, 12.322], [7.597, 3.036, 6.301], [9.241, 5.176, 6.063], [2.867, 10.315, 9.351], [1.347, 2.472, 11.692], [6.083, 3.859, 13.36], [9.753, 3.099, 7.773], [6.961, 2.501, 13.482], [5.626, 4.54, 5.542], [3.855, 8.33, 7.856], [4.02, 8.399, 6.226], [4.667, 7.1, 5.49], [5.421, 1.825, 5.803], [1.115, 1.322, 7.982], [7.184, 4.935, 13.963], [2.792, 3.655, 7.817], [5.012, 0.698, 8.153], [2.661, 8.774, 8.879], [3.067, 4.83, 5.422], [2.668, 3.496, 11.878], [8.626, 5.834, 9.118], [3.834, 0.421, 18.044], [5.593, 5.62, 19.883], [2.246, 2.025, 23.576], [2.205, 8.38, 19.768], [4.084, 9.456, 19.452], [5.717, 0.303, 19.875], [7.495, 8.422, 23.149], [2.244, 5.836, 22.054], [0.495, 8.423, 23.152], [0.495, 3.172, 23.152], [7.496, 6.949, 21.761], [8.24, 3.287, 18.05], [0.494, 9.674, 21.567], [7.704, 6.293, 18.548], [0.496, 1.701, 21.762], [5.746, 7.277, 23.576], [0.496, 4.424, 21.569], [2.241, 6.98, 18.335], [9.243, 9.716, 23.523], [2.22, 8.381, 15.416], [2.207, 5.67, 19.934], [0.676, 8.292, 17.705], [9.244, 2.025, 23.575], [0.437, 5.821, 18.012], [3.996, 8.422, 23.153], [7.494, 1.7, 21.761], [5.585, 1.448, 17.73], [5.744, 5.836, 22.054], [3.708, 5.546, 17.909], [2.142, 0.406, 19.951], [5.874, 8.338, 19.46], [9.233, 2.523, 15.83], [2.245, 7.276, 23.578], [9.268, 5.029, 20.019], [5.744, 0.587, 22.051], [9.245, 7.275, 23.577], [7.492, 0.667, 18.054], [9.246, 8.402, 19.323], [3.993, 4.422, 21.57], [0.491, 9.556, 19.428], [7.494, 9.673, 21.566], [9.37, 1.496, 17.677], [3.993, 9.672, 21.568], [6.148, 4.988, 17.198], [2.242, 9.717, 23.526], [2.244, 0.587, 22.052], [0.495, 6.95, 21.762], [9.245, 0.587, 22.05], [5.745, 2.026, 23.576], [5.744, 4.468, 23.528], [0.844, 0.321, 17.625], [9.422, 0.463, 19.752], [7.495, 3.172, 23.152], [3.995, 1.7, 21.763], [0.411, 2.77, 18.251], [3.994, 6.949, 21.765], [7.493, 4.423, 21.568], [2.242, 4.467, 23.529], [7.333, 4.518, 19.404], [9.245, 5.836, 22.053], [7.488, 9.566, 19.361], [2.367, 3.135, 19.797], [3.935, 8.075, 17.937], [2.238, 1.711, 18.392], [4.071, 4.206, 19.427], [9.244, 4.465, 23.525], [10.094, 0.052, 11.74], [9.297, 7.1, 17.596], [5.745, 9.718, 23.525], [0.577, 4.389, 19.46], [0.567, 9.38, 15.92], [3.995, 3.172, 23.153], [2.69, 5.341, 15.075], [7.218, 8.06, 14.479], [7.415, 9.704, 15.66], [1.945, 0.967, 11.945], [0.606, 6.822, 10.945], [9.281, 10.4, 16.356], [1.6, 4.79, 13.47], [4.356, 4.501, 16.12], [5.79, 0.027, 16.215], [3.663, 2.964, 17.493], [6.038, 2.736, 16.246], [5.719, 3.051, 19.245], [7.421, 8.408, 17.333], [8.654, 5.69, 16.1], [9.862, 1.644, 14.204], [5.76, 6.958, 17.805], [0.664, 0.065, 14.144], [4.166, 2.028, 10.3], [8.484, 6.634, 14.322], [3.475, 7.245, 14.474], [4.77, 3.938, 14.248], [7.706, 3.833, 16.131]]}, "structure_after_r2SCAN": {"cell_angstrom": [10.5, 10.5, 29.0], "elements": "O O O O O Si O Si O O O O Si O Si O Si O Si O O O O Si O Si Si Si O Si O O O Si O Si Si O Si Si O O Si O O Si O Si O O O O O O O Si Si O O O O Si O O O O O O Si O O Si O O O O Hf O Hf Hf Hf Hf O O O O O O O Hf O O O O O O Hf O Hf Hf O O O O O O Hf O O O O Hf O Hf O O O Hf O Hf O O O O Hf O O O O O Hf Hf Hf O O Hf Hf O O Hf O Hf Hf Hf O O Zr O O O Mg Zr O O O O O O Mg Zr O O Zr Zr O Zr", "tags": "1110100010101001100111111110100100011111110100100011001110100000010000101121112222212122212111212212111121221121212122222211221222121111121121121111111111111111111111", "positions_angstrom": [[5.0, 10.055, 10.629], [2.783, 7.818, 10.162], [5.54, 3.801, 11.683], [7.817, 4.798, 8.188], [0.48, 2.908, 12.92], [1.522, 1.25, 6.438], [5.402, 3.393, 7.931], [4.64, 0.647, 6.569], [8.709, 7.242, 11.955], [2.52, 8.545, 5.617], [3.982, 4.641, 9.951], [1.077, 5.396, 6.918], [4.272, 0.546, 9.599], [9.558, 6.74, 8.149], [8.636, 4.002, 7.032], [9.325, 1.02, 9.282], [1.94, 7.47, 11.491], [3.071, 0.876, 6.323], [10.462, 2.067, 8.791], [6.342, 8.212, 11.665], [4.119, 8.584, 12.913], [7.506, 6.862, 9.697], [8.243, 0.423, 13.848], [9.88, 6.103, 11.597], [7.676, 1.096, 11.336], [0.952, 10.319, 12.464], [5.237, 9.333, 12.071], [1.106, 8.886, 6.335], [10.192, 5.62, 13.091], [4.436, 5.568, 5.936], [0.708, 10.421, 5.875], [0.668, 2.659, 10.172], [4.964, 9.688, 5.935], [10.241, 6.297, 6.73], [1.336, 2.779, 5.832], [7.669, 7.953, 10.853], [4.117, 3.445, 11.024], [8.341, 9.276, 10.237], [7.125, 1.014, 12.867], [8.855, 0.256, 10.613], [2.509, 6.429, 12.575], [9.288, 5.133, 10.431], [2.011, 4.146, 6.464], [9.709, 7.894, 15.405], [1.316, 8.785, 7.961], [4.153, 4.334, 8.416], [5.842, 0.051, 12.974], [5.995, 3.208, 6.407], [0.04, 7.7, 5.952], [4.352, 5.691, 7.557], [4.914, 6.68, 15.598], [1.439, 8.825, 12.233], [7.597, 3.036, 6.301], [9.241, 5.176, 6.063], [2.85, 10.317, 9.34], [1.369, 2.471, 11.646], [6.084, 3.909, 13.212], [9.753, 3.099, 7.773], [6.875, 2.504, 13.42], [5.626, 4.54, 5.542], [3.855, 8.33, 7.856], [4.02, 8.399, 6.226], [4.667, 7.1, 5.49], [5.421, 1.825, 5.803], [1.115, 1.322, 7.982], [7.224, 4.946, 13.782], [2.792, 3.655, 7.817], [5.012, 0.698, 8.153], [2.661, 8.774, 8.879], [3.067, 4.83, 5.422], [2.691, 3.477, 11.852], [8.626, 5.834, 9.118], [3.772, 0.452, 17.824], [5.526, 5.655, 19.658], [2.181, 2.062, 23.338], [2.155, 8.406, 19.536], [4.022, 9.487, 19.227], [5.651, 0.342, 19.632], [7.431, 8.459, 22.911], [2.179, 5.873, 21.816], [0.43, 8.46, 22.914], [0.431, 3.209, 22.913], [7.431, 6.986, 21.523], [8.173, 3.285, 17.856], [0.43, 9.711, 21.329], [7.642, 6.358, 18.388], [0.431, 1.738, 21.523], [5.682, 7.314, 23.337], [0.431, 4.461, 21.33], [2.194, 7.014, 18.091], [9.178, 9.753, 23.284], [2.174, 8.345, 15.336], [2.147, 5.706, 19.688], [0.593, 8.312, 17.547], [9.179, 2.062, 23.337], [0.402, 5.834, 17.762], [3.931, 8.459, 22.914], [7.429, 1.736, 21.523], [5.509, 1.478, 17.497], [5.68, 5.873, 21.815], [3.684, 5.579, 17.704], [2.08, 0.44, 19.72], [5.808, 8.378, 19.269], [9.169, 2.528, 15.646], [2.18, 7.312, 23.339], [9.216, 5.066, 19.764], [5.679, 0.624, 21.812], [9.18, 7.312, 23.338], [7.414, 0.695, 17.82], [9.178, 8.446, 19.133], [3.928, 4.459, 21.332], [0.438, 9.585, 19.221], [7.43, 9.71, 21.327], [9.308, 1.507, 17.492], [3.928, 9.709, 21.33], [6.142, 5.006, 17.049], [2.178, 9.754, 23.287], [2.18, 0.624, 21.814], [0.431, 6.987, 21.524], [9.18, 0.624, 21.812], [5.68, 2.063, 23.338], [5.68, 4.505, 23.289], [0.812, 0.343, 17.401], [9.366, 0.506, 19.51], [7.43, 3.208, 22.914], [3.93, 1.737, 21.524], [0.348, 2.791, 18.043], [3.93, 6.985, 21.527], [7.428, 4.46, 21.33], [2.177, 4.504, 23.29], [7.267, 4.553, 19.167], [9.18, 5.873, 21.814], [7.415, 9.59, 19.133], [2.304, 3.165, 19.579], [3.89, 8.109, 17.718], [2.179, 1.747, 18.173], [4.009, 4.232, 19.221], [9.18, 4.502, 23.286], [10.06, 0.107, 11.678], [9.247, 7.105, 17.44], [5.681, 9.754, 23.286], [0.524, 4.422, 19.223], [0.525, 9.394, 15.778], [3.93, 3.208, 22.914], [2.645, 5.357, 15.01], [7.218, 8.109, 14.307], [7.358, 9.734, 15.502], [1.945, 0.954, 11.866], [0.603, 6.804, 10.855], [9.232, 10.39, 16.196], [1.578, 4.779, 13.426], [4.347, 4.51, 15.96], [5.722, 0.1, 15.968], [3.601, 2.988, 17.279], [5.939, 2.816, 16.016], [5.648, 3.089, 19.021], [7.349, 8.442, 17.153], [8.582, 5.703, 15.963], [9.835, 1.647, 14.06], [5.707, 6.974, 17.645], [0.651, 0.087, 14.042], [4.138, 2.022, 10.258], [8.473, 6.672, 14.202], [3.446, 7.239, 14.375], [4.731, 4.118, 14.018], [7.659, 3.846, 15.942]]}, "run_times": ["melt and quench of 2 cells with the learned potential PET-MAD, 64 runs (166 atoms): 2,265 to 5,915 s each on 4 vCPUs (AMD EPYC, Intel Xeon).", "r²SCAN relaxation, 128 runs (166 atoms): 116 to 1,186 s each on 16 vCPUs (AMD EPYC, Intel Xeon).", "HSE06 single point, 4 runs (166 atoms): 663 to 795 s each on 16 vCPUs (AMD EPYC, Intel Xeon)."]}